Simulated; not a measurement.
{"formula": "Ir3Te8", "space_group": "R-3", "property": "Bader charges", "method": {"name": "r²SCAN+rVV10, with Bader's analysis of the density", "program": "our DFT code", "known_error": "In our tests on over 100 crystals, our DFT code's and VASP's mean charges of an element differed by 0.01 e in the median, and by about 0.3 e at most, in perchlorates, where our DFT code's match a calculation with all the electrons."}, "notes": ["Sites are numbered by element in the order of the structure's list, and are given only where an element's atoms differ by 0.05 e or more.", "A Bader charge is not an oxidation state: in a salt it's usually smaller, and in an alloy it also counts how the atoms share the space.", "Our own script averages the atoms' charges, and gives any maximum of the density on a bond between two like atoms of a non-metal or metalloid to those atoms.", "Electrons between the atoms, as in an electride, count as an atom's unless the density has a maximum there.", "The values leave out spin–orbit coupling."], "caution": "The crystal's structure or ground state is in some doubt; see the notes after the results.", "structure": {"cell": {"a": 9.196, "c": 11.026}, "sites": [["Ir", "9d", 0.5, 0, 0.5], ["Te", "6c", 0, 0, 0.132], ["Te", "18f", 0.0019, 0.2516, 0.6214]], "relaxed_in": "r²SCAN+rVV10", "starting_structure": "a calculated one from the Materials Project"}, "values": {"mean_charges_e": {"Ir": -0.4, "Te": 0.15}, "charges_of_unlike_sites_e": {"Te1": 0.26, "Te2": 0.12}, "mean_basin_volumes_Å3": {"Ir": 20.2, "Te": 26.1}}, "ground_state": {"method": "r²SCAN+rVV10", "program": "our DFT code", "energy_above_hull_meV_per_atom": 1, "magnetic_order": "none"}, "notes_on_the_results": {"notes": ["The remaining notes are on the crystal's structure and ground state.", "Learned potentials relaxed some other structures of this formula and put them higher, and DFT didn't calculate them, so one may still be lower."]}, "run_times": {"this_property": ["Our DFT code, r²SCAN+rVV10 single point with Bader charges (11 atoms, 432 k-points): 14 s on 16 vCPUs (Intel Xeon)."]}}